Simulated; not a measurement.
{"formula": "LaRu2CP", "space_group": "Cmcm", "property": "optical response and colour of a metal", "method": {"name": "r²SCAN", "program": "dft", "known_error": "In our tests on 21 metals, its reflectance near 633 nm missed the measured one by 4 percentage points in the median, but by 19 to 28 in copper, TiN and AuAl₂, and in an earlier test by 38 in VN."}, "notes": ["The spectrum is that of independent particles, without local fields or spin–orbit coupling. The free electrons' damping isn't calculated, but taken as 0.1 eV. The transitions between bands are smeared by 0.1 eV, and their lifetimes, which would smooth peaks and dips, are left out.", "A reflectance is a flat surface's at normal incidence, and the colour is that of its mirror reflection in daylight. They and ε are means over polarisations. The film is free-standing and has that mean ε, and the sunlight is AM1.5G. The sphere is far smaller than the wavelength, and a value for a range is a mean over photon energy.", "r²SCAN misplaces the f levels of La, so the transitions from or to them are unreliable.", "The lowest plasmon is taken as the first energy at which ε₁ rises through zero with an ε₂ under 2, or under 5 if that zero is sharp. The strongest peak of energy loss can lie far higher. Over 8 eV ε₁ often grazes zero, so the plasmon can be many eV wide, and another zero could have counted. Its energy hasn't been tested against measurement."], "structure": {"cell": {"a": 3.974, "b": 10.979, "c": 7.164}, "sites": [["La", "4c", 0, 0.4515, 0.25], ["Ru", "8f", 0, 0.1668, 0.0547], ["C", "4a", 0, 0, 0], ["P", "4c", 0, 0.729, 0.25]], "relaxed_in": "r²SCAN", "starting_structure": "a calculated one, made by putting other elements into a structure from the Materials Project or the Crystallography Open Database and relaxing it with the learned potential PET-OMat"}, "values": {"unscreened_plasma_energy_of_free_electrons_eV": 3.13, "least_unscreened_plasma_energy_over_polarisations_eV": 2.2, "polarisation_of_plasmon_and_onset": "along c", "lowest_plasmon_eV": 16.11, "interband_onset_eV": null, "reflectance_percent": {"450 nm": 49, "550 nm": 48, "633 nm": 47, "650 nm": 47}, "permittivity_at_633_nm": {"ε1": 5.2, "ε2": 17}, "interband_ε2": {"0.5 eV": 41, "0.75 eV": 38, "1 eV": 33, "1.25 eV": 31, "1.5 eV": 23, "2 eV": 17, "3 eV": 15, "5 eV": 8.1}, "colour_CIELAB": {"L*": 75, "a*": -1, "b*": -1, "C*": 1}, "sunlight_absorbed_by_an_opaque_piece_percent": 47, "daylight_through_a_10_nm_film_percent": 24, "width_of_hyperbolic_range_eV": 0.0, "absorption_of_a_small_sphere_in_water_um2_per_um3": {"400 to 700 nm": 13, "700 to 1350 nm": 5.5}, "mean_interband_ε2_from_800_to_2500_nm": 33}, "ground_state": {"method": "r²SCAN", "program": "dft", "energy_above_hull_meV_per_atom": 16, "magnetic_order": "none"}, "notes_on_the_results": {"notes": ["The free electrons' plasma energy is 3.13 eV (2.9 along a, 2.2 along b and 4.0 along c). The plasmon is given for light polarised along c, where the crystal conducts best. That polarisation's ε₁ first rises through zero at 1.08 eV, but with an ε₂ of 17 that is too damped to count as a plasmon. The lowest zero that is sharp, or has little loss, is the plasmon at 16.11 eV.", "For light polarised along c, the ε₂ of the transitions between bands is already over 1 at 0.3 eV, the lowest energy that is looked at, so no onset is given. A clear window, in which it stays under 1 just above the plasmon, is looked for only where the plasmon lies under 5 eV.", "At 633 nm, by axis, ε is 3.8 + 16i along a, 5.8 + 23i along b and 5.9 + 13i along c. Depending on the polarisation, it reflects 47% along a, 52% along b and 41% along c, a contrast of 12 points by the unrounded values.", "The absorption of a small sphere of it in water has no strong, clear peak between 0.5 and 5 eV, but rises to 49 μm² per μm³ by 5 eV. The sphere's plasmon needs ε₁ near −3.5 and a small ε₂.", "From 5.21 eV to 8 eV, the highest that is looked at, ε₁ is negative for one polarisation and positive for another, and that is the widest of several such stretches. But to count as hyperbolic it has to be larger in size than ε₂ in both, and no such range is 0.05 eV wide. Within that stretch it comes nearest at 7.99 eV, where ε is 1.3 + 6.0i along a, −1.4 + 6.3i along b and −1.4 + 5.2i along c."]}, "run_times": {"this_property": ["r²SCAN single point with independent-particle optics (10 atoms, 384 k-points, 145 bands, k·p interpolation between the k-points): 2.9 min on 4 vCPUs (AMD EPYC)."]}}